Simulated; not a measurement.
{"material": "amorphous SiO₂/largely crystalline HfO₂ with an oxide layer of Hg", "family": "dipole layers between amorphous silica and largely crystalline hafnia", "design": {"dopant": "Hg", "codopant": null, "share": 50}, "added_cations_1e14_per_cm2": {"Hg": 7.26}, "method": "Learned potentials made this structure. NEP89 quenched the two films, and PET-MAD relaxed them, and then, with every mass set to 25 u, melted the middle of the stack at 5000 K, held it at 3200 K for 4.5 ps, cooled it to 1400 K in 9 ps and then to 100 K, and relaxed it. r²SCAN at 500 eV (PAW, Γ point, dipole correction) then relaxed it for up to 12 steps, towards 0.12 eV/Å. Atoms tagged 0 stayed where the potentials put them, and those tagged 2 moved as one body. The undoped stacks' and crystalline oxides' values were calculated beforehand in the DFT code, with the same PAW files. A threshold shift is the vacuum step of a blank, which is the same stack with a layer of HfO₂, less this stack's.", "check_against_measurements": "This method missed its check: for six elements, differences between mean shifts were 0.32 V off, where 0.25 was allowed and predicting no change gives 0.44. That supports a large change's direction, and not its size. The other quantities are unchecked. No measured shift was compared for Hg.", "limits": "There is no silicon channel, gate metal or fixed charge, and the layer was put at the interface by hand. The potentials have no explicit long-range electrostatics. PET-MAD's energies favour large dipoles more than r²SCAN's do, so it probably exaggerates differences between layers. The slab's free faces can set its gap. The melt's height is fixed by an assumed volume for each oxide, which the added thickness mostly repeats.", "note": "This is one small glass. Its step scatters from glass to glass by 0.6 to 1.2 V, depending on the layer, so only the mean of many is a prediction. A state's shares are as the DFT code divides it among the atoms, and another division would give other shares.", "zero_of_the_shifts": "The blank only adds HfO₂ to HfO₂, which should shift nothing, yet its vacuum step lies 0.26 ± 0.05 V from that of the stack with no layer, for an unknown cause. So the zero of these shifts is unsure by about that much, and those from the blank were mostly more negative than the measured ones.", "r2SCAN": {"vacuum_step_hafnia_less_silica_eV": -1.208, "slab_gap_eV": 2.648, "highest_filled_state_shares": {"O": 0.88, "Si": 0.0, "Hf": 0.05, "Hg": 0.07}, "lowest_empty_state_shares": {"O": 0.51, "Si": 0.01, "Hf": 0.05, "Hg": 0.42}, "threshold_shift_V": 0.192, "largest_force_left_eV_per_angstrom": 0.102, "dopants": {"Hg": {"effective_coordination_number": 2.35, "oxygen_bond_angstrom": 2.049, "share_of_its_oxygens_on_Si": 0.29, "share_of_its_oxygens_on_Hf": 0.65}}, "Si_O_Si_bridges": 45, "oxygens_on_one_Si": 6, "O_O_bonds": 0}, "structure_from_the_learned_potentials": {"cell_angstrom": [10.5, 10.5, 29.0], "elements": "O Si O O O Si Si Si Si O O Si O O O O Si O O O O O O Si O Si O O O O O Si O O O O Si O O Si O O Si O Si Si O O O Si Si Si Si O Si Si O Si O O O Si Si O O O O O O O O O O Hf O O O Hf Hf Hf O O O Hf O O O O Hf Hf Hf Hf O Hf Hf O O O O O Hf Hf O O O Hf Hf Hf O O O O O O O Hf O O O O O O O Hf O O Hf Hf Hf O O Hf O O O O Hf O O O O O O Hf O Hg O O O Hg Hg Hg Hg Hg O O O Hg O Hg", "tags": "1001110111111100000110001101011101111010101110000101000111010000011100012222111221212111111121221122212122212222111211122112121221112211221122121111111111111111", "positions_angstrom": [[5.569, 9.788, 12.218], [4.524, 10.298, 5.83], [1.972, 4.996, 6.376], [3.256, 10.406, 9.864], [3.869, 4.826, 11.042], [2.827, 2.28, 13.396], [3.104, 3.962, 6.947], [9.544, 6.399, 12.056], [6.07, 8.829, 11.032], [0.874, 8.429, 10.426], [8.002, 6.448, 12.644], [0.549, 8.867, 11.986], [3.399, 1.338, 12.174], [7.314, 2.918, 10.393], [4.598, 0.019, 7.468], [3.506, 0.895, 5.167], [0.924, 6.164, 6.842], [7.426, 4.479, 6.224], [9.435, 8.549, 8.54], [10.256, 5.048, 12.594], [7.69, 8.943, 11.025], [1.912, 10.171, 6.772], [0.801, 6.593, 8.411], [9.848, 1.529, 6.175], [10.329, 7.623, 12.744], [6.62, 6.073, 11.876], [3.828, 8.836, 5.606], [7.759, 0.924, 12.005], [4.62, 3.964, 6.28], [1.348, 2.789, 12.925], [3.57, 2.495, 9.851], [10.432, 7.542, 9.415], [3.237, 8.404, 8.125], [3.8, 3.59, 13.48], [5.675, 5.214, 12.873], [3.154, 6.196, 13.137], [2.881, 1.261, 10.615], [7.57, 10.186, 7.424], [9.642, 2.739, 11.441], [2.565, 8.672, 6.651], [9.952, 10.048, 11.936], [9.697, 3.078, 6.581], [8.072, 2.486, 11.756], [5.699, 7.32, 11.455], [4.065, 4.986, 12.656], [2.15, 1.126, 6.05], [9.974, 0.565, 7.488], [9.91, 5.659, 6.458], [6.497, 2.114, 6.811], [3.027, 4.03, 9.919], [7.138, 0.727, 6.24], [8.564, 10.291, 11.201], [8.919, 4.444, 6.929], [8.658, 4.427, 8.548], [4.135, 9.626, 8.753], [7.322, 4.24, 9.463], [5.443, 9.109, 9.558], [0.735, 2.833, 11.392], [6.092, 4.233, 8.426], [1.725, 9.32, 12.951], [2.488, 2.455, 6.946], [8.942, 10.105, 8.306], [6.124, 3.7, 6.882], [1.508, 7.546, 6.168], [8.492, 1.073, 5.395], [7.091, 5.432, 10.491], [8.787, 0.354, 9.71], [9.6, 6.573, 10.437], [3.309, 4.565, 8.412], [6.03, 0.002, 5.294], [0.724, 1.404, 5.318], [1.465, 3.987, 10.467], [3.582, 2.803, 22.015], [5.332, 3.92, 22.296], [0.085, 5.33, 21.814], [5.326, 5.291, 23.765], [1.996, 9.379, 20.028], [6.842, 0.174, 19.538], [7.238, 5.73, 19.713], [7.085, 1.337, 23.406], [7.083, 0.08, 21.824], [8.597, 9.546, 20.058], [1.831, 0.04, 23.778], [5.536, 2.943, 18.416], [7.08, 8.054, 22.007], [3.307, 6.97, 18.474], [3.686, 9.571, 17.855], [3.668, 3.94, 18.246], [1.911, 8.381, 18.119], [3.946, 0.608, 16.23], [10.469, 5.426, 19.732], [1.818, 2.912, 18.586], [3.57, 5.331, 21.814], [8.882, 3.516, 18.04], [8.836, 3.918, 22.299], [8.829, 5.293, 23.766], [0.376, 4.268, 18.056], [1.746, 8.225, 16.175], [8.838, 0.041, 23.776], [5.333, 0.041, 23.779], [5.33, 9.171, 22.306], [3.769, 5.41, 19.689], [3.579, 0.079, 21.822], [5.56, 7.154, 16.453], [0.085, 2.804, 22.017], [3.576, 6.582, 23.4], [1.833, 3.921, 22.303], [3.424, 0.278, 19.686], [0.084, 0.081, 21.818], [0.078, 8.055, 22.01], [5.336, 2.484, 23.825], [1.825, 7.734, 23.829], [7.269, 7.519, 18.524], [6.868, 4.393, 18.123], [5.374, 2.078, 16.402], [3.584, 1.334, 23.406], [8.387, 4.087, 16.01], [8.893, 6.766, 20.488], [10.424, 9.291, 17.88], [1.835, 2.483, 23.833], [5.33, 7.731, 23.828], [8.948, 5.74, 18.262], [5.233, 9.407, 20.136], [7.077, 6.584, 23.395], [7.5, 1.944, 18.595], [7.075, 5.33, 21.81], [5.3, 8.105, 18.222], [8.83, 9.172, 22.302], [0.084, 1.332, 23.406], [6.407, 9.858, 17.832], [0.609, 7.161, 19.093], [9.147, 7.966, 18.895], [7.086, 2.804, 22.012], [8.826, 7.733, 23.826], [2.918, 1.399, 17.796], [10.356, 1.942, 18.121], [1.828, 9.172, 22.303], [3.578, 8.054, 22.015], [5.386, 4.13, 20.17], [2.07, 1.752, 20.151], [1.829, 5.292, 23.776], [8.834, 2.484, 23.832], [5.398, 6.632, 19.753], [0.078, 6.585, 23.399], [8.525, 0.14, 14.669], [10.335, 0.712, 19.782], [2.883, 1.495, 14.795], [1.859, 4.466, 20.125], [4.669, 9.677, 15.085], [9.491, 4.495, 14.353], [9.545, 10.032, 16.235], [6.515, 2.586, 14.712], [3.689, 9.337, 12.721], [6.65, 9.933, 14.828], [8.854, 4.029, 20.104], [1.277, 1.452, 10.677], [7.611, 3.244, 13.12], [6.999, 5.797, 16.144], [5.163, 1.433, 19.646], [2.512, 7.158, 14.739]]}, "structure_after_r2SCAN": {"cell_angstrom": [10.5, 10.5, 29.0], "elements": "O Si O O O Si Si Si Si O O Si O O O O Si O O O O O O Si O Si O O O O O Si O O O O Si O O Si O O Si O Si Si O O O Si Si Si Si O Si Si O Si O O O Si Si O O O O O O O O O O Hf O O O Hf Hf Hf O O O Hf O O O O Hf Hf Hf Hf O Hf Hf O O O O O Hf Hf O O O Hf Hf Hf O O O O O O O Hf O O O O O O O Hf O O Hf Hf Hf O O Hf O O O O Hf O O O O O O Hf O Hg O O O Hg Hg Hg Hg Hg O O O Hg O Hg", "tags": "1001110111111100000110001101011101111010101110000101000111010000011100012222111221212111111121221122212122212222111211122112121221112211221122121111111111111111", "positions_angstrom": [[5.54, 9.878, 12.118], [4.524, 10.298, 5.83], [1.972, 4.996, 6.376], [3.286, 10.43, 9.863], [3.856, 4.906, 11.016], [2.803, 2.313, 13.398], [3.104, 3.962, 6.947], [9.548, 6.428, 12.042], [6.08, 8.863, 11.004], [0.862, 8.443, 10.421], [8.007, 6.426, 12.626], [0.531, 8.905, 11.971], [3.39, 1.36, 12.186], [7.304, 2.95, 10.363], [4.598, 0.019, 7.468], [3.506, 0.895, 5.167], [0.924, 6.164, 6.842], [7.426, 4.479, 6.224], [9.435, 8.549, 8.54], [10.322, 5.119, 12.6], [7.701, 8.984, 11.035], [1.912, 10.171, 6.772], [0.801, 6.593, 8.411], [9.848, 1.529, 6.175], [10.25, 7.701, 12.726], [6.614, 6.094, 11.861], [3.828, 8.836, 5.606], [7.755, 0.99, 11.956], [4.62, 3.964, 6.28], [1.316, 2.781, 12.904], [3.612, 2.527, 9.88], [10.432, 7.548, 9.409], [3.237, 8.404, 8.125], [3.737, 3.654, 13.431], [5.657, 5.234, 12.846], [3.194, 6.289, 13.14], [2.909, 1.285, 10.62], [7.57, 10.186, 7.424], [9.654, 2.795, 11.369], [2.565, 8.672, 6.651], [9.968, 10.118, 11.916], [9.697, 3.078, 6.581], [8.093, 2.544, 11.709], [5.721, 7.374, 11.496], [4.038, 5.046, 12.631], [2.15, 1.126, 6.05], [9.974, 0.565, 7.488], [9.91, 5.659, 6.458], [6.497, 2.114, 6.811], [3.041, 4.051, 9.921], [7.138, 0.727, 6.24], [8.569, 10.341, 11.189], [8.919, 4.444, 6.929], [8.658, 4.427, 8.548], [4.135, 9.626, 8.753], [7.316, 4.273, 9.452], [5.452, 9.081, 9.524], [0.746, 2.836, 11.361], [6.092, 4.233, 8.426], [1.722, 9.283, 12.946], [2.488, 2.455, 6.946], [8.942, 10.105, 8.306], [6.124, 3.7, 6.882], [1.508, 7.546, 6.168], [8.492, 1.073, 5.395], [7.063, 5.486, 10.454], [8.791, 0.376, 9.693], [9.602, 6.577, 10.424], [3.309, 4.565, 8.412], [6.03, 0.002, 5.294], [0.724, 1.404, 5.318], [1.48, 3.997, 10.45], [3.291, 3.101, 21.763], [5.041, 4.218, 22.045], [-0.206, 5.628, 21.563], [5.034, 5.589, 23.514], [1.732, 9.699, 19.796], [6.553, 0.435, 19.293], [6.949, 6.019, 19.457], [6.794, 1.635, 23.154], [6.792, 0.378, 21.572], [8.314, 9.848, 19.81], [1.54, 0.339, 23.526], [5.149, 3.18, 18.241], [6.788, 8.352, 21.755], [3.045, 7.31, 18.292], [3.259, 9.844, 17.563], [3.4, 4.371, 17.972], [1.576, 8.632, 17.895], [4.124, 0.728, 16.195], [10.181, 5.691, 19.481], [1.628, 3.232, 18.304], [3.279, 5.629, 21.563], [8.602, 3.682, 17.848], [8.545, 4.217, 22.048], [8.538, 5.592, 23.515], [0.079, 4.52, 17.832], [1.268, 8.08, 16.042], [8.546, 0.339, 23.524], [5.042, 0.34, 23.528], [5.039, 9.47, 22.055], [3.486, 5.735, 19.468], [3.288, 0.377, 21.571], [5.259, 7.316, 16.296], [-0.206, 3.102, 21.765], [3.285, 6.88, 23.148], [1.542, 4.219, 22.051], [3.205, 0.57, 19.459], [-0.207, 0.38, 21.567], [-0.213, 8.354, 21.758], [5.045, 2.782, 23.574], [1.534, 8.032, 23.578], [6.957, 7.993, 18.276], [6.594, 4.582, 17.943], [5.328, 2.427, 16.212], [3.292, 1.632, 23.154], [8.177, 4.321, 15.87], [8.58, 7.046, 20.254], [10.168, 9.582, 17.683], [1.544, 2.782, 23.581], [5.039, 8.03, 23.576], [8.635, 6.109, 18.01], [4.93, 9.668, 19.86], [6.786, 6.882, 23.144], [7.288, 2.125, 18.396], [6.784, 5.628, 21.559], [4.95, 8.364, 17.959], [8.539, 9.47, 22.051], [-0.207, 1.631, 23.155], [5.764, 10.365, 17.494], [0.336, 7.445, 18.948], [8.863, 8.239, 18.672], [6.795, 3.103, 21.76], [8.535, 8.032, 23.575], [3.195, 1.877, 17.711], [10.151, 2.165, 17.798], [1.537, 9.47, 22.051], [3.287, 8.353, 21.764], [5.058, 4.434, 19.94], [1.792, 2.024, 19.812], [1.538, 5.59, 23.525], [8.542, 2.782, 23.581], [5.139, 6.922, 19.484], [-0.213, 6.884, 23.148], [8.496, 0.489, 14.409], [10.069, 1.014, 19.53], [2.875, 1.57, 14.808], [1.583, 4.72, 19.861], [4.692, 9.872, 14.859], [9.448, 4.627, 14.332], [9.406, 10.359, 16.015], [6.449, 2.843, 14.563], [3.682, 9.351, 12.683], [6.638, 10.228, 14.505], [8.57, 4.322, 19.85], [1.301, 1.464, 10.645], [7.657, 3.367, 13.027], [6.755, 6.004, 15.995], [4.992, 1.738, 19.627], [2.262, 7.112, 14.677]]}, "run_times": ["melt and quench of 2 cells with the learned potential PET-MAD, 64 runs (160 atoms): 2,447 to 7,797 s each on 4 vCPUs (AMD EPYC, Intel Xeon).", "r²SCAN relaxation, 121 runs (160 atoms): 114 to 1,939 s each on 16 vCPUs (AMD EPYC, Intel Xeon).", "HSE06 single point, 3 runs (160 atoms): 553 to 1,151 s each on 16 vCPUs (AMD EPYC, Intel Xeon)."]}